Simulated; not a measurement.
{"material": "Al0.83Sc0.17N with Lu on 8.33% of the cation sites, stress-free", "series": ["Wurtzites with 4 Lu on cation sites, in a cell of 48 formula units, stress-free: the host changes", "Al0.83Sc0.17N with 4 X on cation sites, in a cell of 48 formula units, stress-free: the element X changes", "Al0.83Sc0.17N with n Lu on cation sites, in a cell of 48 formula units, stress-free: the number n changes"], "method": "Plane-wave PAW DFT in our DFT code, with static nuclei, in a neutral periodic cell of 48 formula units, Al36Sc8Lu4N48. Structures were searched with the learned potential PET-MAD, which also proposed the steps, and relaxed on r²SCAN+rVV10's forces at the k-point (¼, ¼, ¼). Values in r²SCAN, PBEsol and LDA are each relaxed again in that functional, on its own lattice, and HSE06's are single points on the r²SCAN+rVV10 structures. Energies, gaps and charges are taken on four k-points that include Γ, after a search for lower electronic states, which also tries spin in the main method, and in the others if the gap is narrow. A gap is between the last filled and the first empty level there, a defect's included. The smooth cutoff is centred at 570 eV, or 510 eV in HSE06. The cell's size and c/a are free, and it keeps its hexagonal or cubic shape. The cations are in one fixed quasi-random arrangement. Coordinations are Hoppe's effective ones, with their weighted bond lengths. The layered structure is the wurtzite's own cell, relaxed with each column's mean buckling held at zero, so it needn't be a minimum. Rock salt and zinc blende have a quasi-random arrangement of their own. Two cells' levels are lined up by the mean electrostatic potential at their N atoms. There is no vibrational, surface or interface energy.", "known_errors": ["The checks against measurements give mean differences, for r²SCAN+rVV10 unless another method is named. Our marks were set beforehand. A value's is in brackets, and changes between compositions or stresses have to be within 50% of their size, with 80% going the right way.", "The lattice constant a, against AlScN and GaScN films: 0.8% off on 13 values (mark 1%); the changes are 31% off; 9 of 9 go the right way. This met our marks.", "The ratio c/a, against AlScN, AlBN, GaScN and ZnMgO films: 0.9% off on 20 values (mark 1.5%); the changes are 33% off; 12 of 12 go the right way. This met our marks.", "The HSE06 gap, against AlScN, AlBN, AlYN and ZnMgO films: 12% off on 13 values (mark 10%); the changes are 39% off; 7 of 8 go the right way. This missed our marks.", "The dopant's share past which rock salt is lower than wurtzite, against where it first appears in films: 33% off on 4 values (mark 25%). This missed our marks. It's 49% against 35 to 40% in AlScN, 37% against 58% in ZnMgO, and 19% against 30% in AlCrN.", "Other dopants weren't checked, nor the effects of vacancies or strain.", "VASP's r²SCAN+rVV10 differs by 1% on 7 energies (of 339 meV per formula unit on average).", "In undoped crystals, on 33 energies (of 350 meV per formula unit on average), the differences from the RPA are 3% for r²SCAN+rVV10, 5% for r²SCAN, 9% for PBEsol, 6% for LDA and 4% for HSE06.", "A doped cell's stress-free phases are searched twice, the second time harder. So a lower form may remain.", "Another quasi-random arrangement of the dopants changed 36 energies between phases by 5% on average, and 27 meV per formula unit at most."], "energy_over_the_wurtzite_phase_meV_per_formula_unit": {"layered hexagonal (held flat)": {"r²SCAN+rVV10": 137.7, "r²SCAN": 148.2, "PBEsol": 99.7, "LDA": 93.0, "HSE06": 137.4, "methods_agree_on_the_sign": "yes"}, "rock salt": {"r²SCAN+rVV10": 204.8, "r²SCAN": 250.0, "PBEsol": 121.0, "LDA": 103.5, "HSE06": 211.7, "methods_agree_on_the_sign": "yes"}, "zinc blende": {"r²SCAN+rVV10": 91.4, "r²SCAN": 90.6, "PBEsol": 86.0, "LDA": 88.9, "HSE06": 95.4, "methods_agree_on_the_sign": "yes"}}, "lowest_of_these": {"r²SCAN+rVV10": "wurtzite", "r²SCAN": "wurtzite", "PBEsol": "wurtzite", "LDA": "wurtzite", "HSE06": "wurtzite"}, "changes": {"from": "AlN with Sc on 16.7% of the cation sites, stress-free", "the layered hexagonal (held flat) phase's energy over the wurtzite phase's, in meV per formula unit": {"r²SCAN+rVV10": -5.0, "r²SCAN": -5.1, "PBEsol": -5.6, "LDA": -5.0, "HSE06": -3.2, "methods_agree_on_the_sign": "yes"}, "the rock salt phase's energy over the wurtzite phase's, in meV per formula unit": {"r²SCAN+rVV10": -1.6, "r²SCAN": -0.1, "PBEsol": 2.6, "LDA": 3.9, "HSE06": 7.4, "methods_agree_on_the_sign": "too close to tell"}, "the zinc blende phase's energy over the wurtzite phase's, in meV per formula unit": {"r²SCAN+rVV10": 15.3, "r²SCAN": 14.8, "PBEsol": 15.3, "LDA": 16.3, "HSE06": 15.1, "methods_agree_on_the_sign": "yes"}, "the wurtzite phase's gap, in eV": {"r²SCAN+rVV10": -0.24, "r²SCAN": -0.23, "PBEsol": -0.21, "LDA": -0.21, "HSE06": -0.28, "methods_agree_on_the_sign": "yes"}, "the wurtzite phase's last filled and first empty levels, in eV": {"HSE06": [0.04, -0.24]}}, "phases": {"wurtzite": {"search": "PET-MAD relaxed 51 starts, of which 51 kept this phase, and r²SCAN+rVV10 refined 2.", "r²SCAN+rVV10": {"a_A": 3.235, "c_A": 5.021, "c_over_a": 1.552, "mean_u": 0.3908, "least_and_most_buckling_of_a_column_A": [0.32, 0.64], "volume_per_cation_site_A3": 22.76, "by_element": {"Al": {"coordination": 4.0, "bond_A": 1.906, "bader_charge_e": 2.49}, "Lu": {"coordination": 4.0, "bond_A": 2.141, "bader_charge_e": 1.92}, "Sc": {"coordination": 4.0, "bond_A": 2.074, "bader_charge_e": 1.89}, "N": {"coordination": 3.8, "bond_A": 1.935, "bader_charge_e": -2.34}}}, "r²SCAN": {"a_A": 3.239, "c_A": 5.034}, "PBEsol": {"a_A": 3.242, "c_A": 5.014}, "LDA": {"a_A": 3.217, "c_A": 4.966}, "gap_eV": {"r²SCAN+rVV10": 4.02, "r²SCAN": 4.05, "PBEsol": 3.53, "LDA": 3.52, "HSE06": 4.88}}, "layered hexagonal (held flat)": {"r²SCAN+rVV10": {"a_A": 3.408, "c_A": 4.29, "c_over_a": 1.259, "mean_u": 0.5, "least_and_most_buckling_of_a_column_A": [0.0, 0.0], "volume_per_cation_site_A3": 21.57, "by_element": {"Al": {"coordination": 4.5, "bond_A": 1.971, "bader_charge_e": 2.51}, "Lu": {"coordination": 4.9, "bond_A": 2.167, "bader_charge_e": 1.91}, "Sc": {"coordination": 4.8, "bond_A": 2.104, "bader_charge_e": 1.88}, "N": {"coordination": 4.5, "bond_A": 2.001, "bader_charge_e": -2.36}}}, "r²SCAN": {"a_A": 3.412, "c_A": 4.298}, "PBEsol": {"a_A": 3.415, "c_A": 4.281}, "LDA": {"a_A": 3.389, "c_A": 4.24}, "gap_eV": {"r²SCAN+rVV10": 2.21, "r²SCAN": 2.23, "PBEsol": 1.79, "LDA": 1.73, "HSE06": 3.07}, "last_filled_and_first_empty_levels'_shifts_from_the_wurtzite_phase_eV": {"HSE06": [1.36, -0.44]}}, "rock salt": {"search": "PET-MAD relaxed 51 starts, of which 51 kept this phase, and r²SCAN+rVV10 refined 2.", "r²SCAN+rVV10": {"a_A": 4.199, "volume_per_cation_site_A3": 18.51, "by_element": {"Al": {"coordination": 5.8, "bond_A": 2.063, "bader_charge_e": 2.53}, "Sc": {"coordination": 5.9, "bond_A": 2.158, "bader_charge_e": 1.89}, "Lu": {"coordination": 5.9, "bond_A": 2.213, "bader_charge_e": 1.94}, "N": {"coordination": 5.8, "bond_A": 2.085, "bader_charge_e": -2.37}}}, "r²SCAN": {"a_A": 4.205}, "PBEsol": {"a_A": 4.201}, "LDA": {"a_A": 4.166}, "gap_eV": {"r²SCAN+rVV10": 1.88, "r²SCAN": 1.91, "PBEsol": 1.42, "LDA": 1.33, "HSE06": 2.74}, "last_filled_and_first_empty_levels'_shifts_from_the_wurtzite_phase_eV": {"HSE06": [1.23, -0.91]}}, "zinc blende": {"search": "PET-MAD relaxed 51 starts, of which 51 kept this phase, and r²SCAN+rVV10 refined 2.", "r²SCAN+rVV10": {"a_A": 4.508, "volume_per_cation_site_A3": 22.91, "by_element": {"Al": {"coordination": 4.0, "bond_A": 1.909, "bader_charge_e": 2.48}, "Sc": {"coordination": 4.0, "bond_A": 2.069, "bader_charge_e": 1.86}, "Lu": {"coordination": 4.0, "bond_A": 2.142, "bader_charge_e": 1.9}, "N": {"coordination": 3.8, "bond_A": 1.937, "bader_charge_e": -2.33}}}, "r²SCAN": {"a_A": 4.515}, "PBEsol": {"a_A": 4.513}, "LDA": {"a_A": 4.476}, "gap_eV": {"r²SCAN+rVV10": 3.37, "r²SCAN": 3.4, "PBEsol": 2.87, "LDA": 2.88, "HSE06": 4.13}, "last_filled_and_first_empty_levels'_shifts_from_the_wurtzite_phase_eV": {"HSE06": [-0.08, -0.83]}}}, "r²SCAN+rVV10_structure_of_the_wurtzite_phase": {"cell_A": [[9.706, 0.0, 0.0], [0.0, 11.207, 0.0], [0.0, 0.0, 10.041]], "fractional_positions": {"Al": "0.0048 0.0003 0.0016; 0.1657 0.2449 0.0056; 0.0000 0.1606 0.2506; 0.1631 0.4030 0.2537; 0.9960 0.9981 0.5007; 0.1614 0.2425 0.4978; 0.0008 0.1531 0.7501; 0.0067 0.4960 0.0065; 0.1673 0.7562 0.9973; 0.1639 0.9254 0.2496; 0.9984 0.5043 0.5043; 0.1603 0.7567 0.5074; 0.9979 0.6757 0.7545; 0.1640 0.9203 0.7531; 0.3282 0.0004 0.0040; 0.4953 0.2471 0.0017; 0.3339 0.1700 0.2490; 0.5032 0.4056 0.2576; 0.5039 0.2427 0.4990; 0.3323 0.1547 0.7520; 0.3285 0.4922 0.0171; 0.4973 0.7602 0.9998; 0.5034 0.9259 0.2517; 0.5053 0.7574 0.5047; 0.4980 0.9201 0.7511; 0.8385 0.2444 0.0019; 0.6663 0.1629 0.2524; 0.6712 0.9985 0.5038; 0.8341 0.2390 0.5016; 0.6669 0.1590 0.7482; 0.8365 0.7610 0.9957; 0.8325 0.9259 0.2528; 0.6678 0.5045 0.5084; 0.8347 0.7532 0.5093; 0.6690 0.6831 0.7499; 0.8386 0.9181 0.7492", "Lu": "0.1682 0.4087 0.7485; 0.0009 0.6736 0.2431; 0.8367 0.4108 0.7376; 0.6621 0.5038 0.9887", "Sc": "0.3320 0.0006 0.4913; 0.4963 0.4073 0.7388; 0.3351 0.6753 0.2382; 0.3320 0.5004 0.4764; 0.3356 0.6720 0.7476; 0.6677 0.0005 0.9917; 0.8328 0.4076 0.2542; 0.6648 0.6762 0.2504", "N": "0.9996 0.0016 0.1917; 0.1644 0.2417 0.1948; 0.9978 0.1608 0.4397; 0.1467 0.4060 0.4459; 0.0008 0.9950 0.6901; 0.1659 0.2235 0.6858; 0.0031 0.1632 0.9420; 0.1684 0.4121 0.9639; 0.0108 0.4886 0.1935; 0.1725 0.7729 0.1812; 0.9982 0.6692 0.4574; 0.1504 0.9139 0.4377; 0.0050 0.5208 0.6900; 0.1551 0.7611 0.6976; 0.0006 0.6662 0.9511; 0.1668 0.9199 0.9431; 0.3335 0.0057 0.2003; 0.5025 0.2452 0.1934; 0.3333 0.1809 0.4360; 0.5186 0.4068 0.4503; 0.3314 0.9940 0.6983; 0.4988 0.2261 0.6866; 0.3306 0.1634 0.9453; 0.4759 0.4062 0.9462; 0.3331 0.4829 0.2148; 0.5011 0.7715 0.1854; 0.3327 0.6878 0.4518; 0.5155 0.9157 0.4403; 0.3367 0.5037 0.6782; 0.5112 0.7633 0.6916; 0.3340 0.6613 0.9656; 0.4828 0.9176 0.9394; 0.6669 0.0040 0.1989; 0.8334 0.2320 0.1915; 0.6684 0.1620 0.4429; 0.8324 0.4135 0.4714; 0.6681 0.9956 0.6998; 0.8355 0.2224 0.6871; 0.6661 0.1812 0.9372; 0.8519 0.4073 0.9560; 0.6547 0.4967 0.2024; 0.8270 0.7723 0.1819; 0.6692 0.6688 0.4584; 0.8331 0.9165 0.4454; 0.6599 0.5194 0.7035; 0.8356 0.7564 0.6978; 0.6664 0.6935 0.9405; 0.8511 0.9186 0.9360"}}, "run_times": ["one phase's search with PET-MAD, and its r²SCAN+rVV10 relaxations in our DFT code (96 atoms): 210 s on 4 vCPUs (AMD EPYC).", "one phase's search with PET-MAD, and its r²SCAN+rVV10 relaxations in our DFT code, 5 runs (96 atoms): 122 to 223 s each on 8 vCPUs (AMD EPYC).", "one route's r²SCAN+rVV10 relaxations and elastic bands in our DFT code, with starts and steps from PET-MAD (96 atoms): 749 s on 8 vCPUs (AMD EPYC).", "r²SCAN+rVV10 single points in our DFT code, with a search for lower electronic states and Bader charges (96 atoms): 503 s on 16 vCPUs (AMD EPYC).", "the phases, bands and saddle relaxed again in r²SCAN, in our DFT code, with steps from PET-MAD (96 atoms): 635 s on 8 vCPUs (AMD EPYC).", "r²SCAN single points in our DFT code, with a search for lower electronic states (96 atoms): 201 s on 16 vCPUs (AMD EPYC).", "the phases, bands and saddle relaxed again in PBEsol, in our DFT code, with steps from PET-MAD (96 atoms): 506 s on 8 vCPUs (AMD EPYC).", "PBEsol single points in our DFT code, with a search for lower electronic states (96 atoms): 49 s on 16 vCPUs (AMD EPYC).", "the phases, bands and saddle relaxed again in LDA, in our DFT code, with steps from PET-MAD (96 atoms): 416 s on 8 vCPUs (AMD EPYC).", "LDA single points in our DFT code, with a search for lower electronic states (96 atoms): 57 s on 16 vCPUs (AMD EPYC).", "HSE06 single points in our DFT code, with a search for lower electronic states (96 atoms): 37 s on one H200."]}